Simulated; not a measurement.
{"formula": "PbMoO4", "space_group": "I4_1/a", "property": "the electronic and static permittivities, Born charges and optical vibrations at Γ", "method": {"name": "the dielectric response, starting from the crystal as relaxed in PBEsol", "program": "our DFT code", "run_in": "PBEsol", "as_run": ["Our DFT code calculated the response to a field and the vibrations at Γ by perturbation theory in PBEsol, for the relaxed crystal."], "by_quantity": ["birefringence: PBEsol, of the electrons alone, at long wavelengths; in size", "refractive index: PBEsol, of the electrons alone, at long wavelengths"], "in_general": "Perturbation theory gives the electronic permittivity and, except in most magnets, the Born charges. Where it can't take the ground state's functional, another stands in. Harmonic vibrations give the ions' part. Against measurements, r²SCAN's electronic permittivity was typically 5% off (HSE06's 2%), at worst 31% high or 66% low, and the top frequency 3%. Across 120 crystals, r²SCAN's static permittivity was typically 4% off below 20, and 21% above. Our DFT code gives the electrons' response and force constants. A repeat uses VASP. Our own scripts take slopes where runs give only forces or Berry phases, impose symmetry and sum rules, find the modes, and apply Gonze and Lee's formulas."}, "notes": ["Our DFT code calculated the response to a field and the vibrations at Γ by perturbation theory in PBEsol, for the relaxed crystal."], "values": {"electronic_permittivity": 5.47, "static_permittivity": 26.7, "refractive_index": 2.338, "birefringence": 0.105, "lowest_optical_vibration_at_Γ_in_cm⁻¹": 63, "highest_vibration_at_Γ_without_the_longitudinal_shift_in_cm⁻¹": 867, "highest_vibration_at_Γ_with_the_longitudinal_shift_in_cm⁻¹": 877}, "structure": {"origin_choice": 2, "cell": {"a": 5.428, "c": 11.986}, "sites": [["Pb", "4a", 0, 0.25, 0.125], ["Mo", "4b", 0, 0.25, 0.625], ["O", "16f", 0.1408, 0.0161, 0.7069]], "relaxed_in": "PBEsol", "starting_structure": "a measured one from the Crystallography Open Database"}, "notes_on_the_results": {"notes": ["Electronic permittivity ε∞, with the ions held: 5.63 in the plane of a and b and 5.14 along c, with a mean of 5.47. Well below the gap and above the vibrations, the mean gives a refractive index of 2.338, and the birefringence is 0.105, with the lower index for a field along c.", "Born charges in e, as means over directions: Pb +3.97, Mo +4.88, O −2.21 (principal values −4.23, −1.58 and −0.84).", "Static permittivity, with the ions free and the cell held: 26.6 in the plane of a and b and 27.0 along c, with a mean of 26.7. Of the 21.3 that the ions add to the mean, 11.9 comes from the vibration at 87 cm⁻¹ (kinetic energy 37% Pb, 32% O and 31% Mo) and 6.32 from that at 72 cm⁻¹ (43% Pb, 36% Mo and 21% O). The polar vibrations' mean frequency, weighted by what each adds and taken over inverse squares, is 87 cm⁻¹.", "Optical vibrations at Γ, without the longitudinal shift, run from 63 to 867 cm⁻¹, and number 33. The lowest one's kinetic energy is 97% Pb, and the highest one's 100% O. With the field that a long polar wave brings, the highest frequency in any direction is 877 cm⁻¹, and that vibration's kinetic energy is 79% O and 21% Mo."]}, "run_times": {"this_calculation": ["Our DFT code, PBEsol DFPT Γ-point phonons, permittivity and Born charges with their ground state (12 atoms, 75 k-points, 144-point k-mesh for the field's response in a reduced basis): 2.8 min on 16 vCPUs (Intel Xeon)."]}}